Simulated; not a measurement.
{"material": "rutile TiO₂ with 2 Ga for Ti and 2 Cl for O in 8 formula units, in the lowest arrangement found, stress-free", "wanted": "its permittivity, soft modes and gap, as a capacitor's dielectric", "series": ["rutile TiO₂ with 2 Ga for Ti in 8 formula units, made neutral, in the lowest arrangement found, stress-free: what makes it neutral changes", "rutile TiO₂ with 2 M for Ti and 2 Cl for O in 8 formula units, in the lowest arrangement found, stress-free: M changes", "rutile TiO₂ with n times 1 Ga for Ti and 1 Cl for O, in the lowest arrangement found, stress-free: the share changes"], "method": "Plane-wave PAW DFT in VASP 6.6.1 (a patched build, r10), at 0 K and without spin, in a neutral periodic cell, Ti₆Ga₂O₁₄Cl₂. It has a cutoff of 600 eV, mostly the GW potentials, a correction for Pulay stress, and 16 k-points, moved a quarter of a step off Γ. The learned potential PET-MAD relaxed all 96 distinct arrangements of the added and missing atoms. It then searched for distortions from 222 shaken starts, and PBEsol relaxed its lowest 4 minima and went on from the lowest. The arrangements had two searches, of which the second and longer favoured symmetric ones, and replaced the first only if PBEsol put it 3 meV per formula unit lower. Each functional relaxed the atoms and the lattice itself, and went on downhill wherever a vibration at Γ was unstable, alone or with a strain, whose stiffness was taken from the learned potential. So only distortions with this cell's period were tried. Force constants are by central differences: along all 69 directions in PBEsol, and along the soft and polar ones (10 in r²SCAN+rVV10 and 9 in the LDA) in the others, with PBEsol's between the rest. Optical permittivities and Born charges are by perturbation theory, which VASP doesn't have for meta-GGAs. So each permittivity that is labelled r²SCAN+rVV10 has that functional's structure and forces, but PBEsol's optical part and Born charges on that structure. For fields of 1 MV/cm, the atoms are relaxed at fixed strain under the field's forces on their zero-field Born charges, with the symmetry that the field leaves. Gaps are on a finer mesh through Γ. A hybrid's is for the r²SCAN+rVV10 structure, as PBEsol's gap there plus the hybrid's change from it on a coarse mesh. The dielectric-dependent hybrid is PBE0 with its share of exact exchange set to 1 over PBEsol's mean optical permittivity there. In r²SCAN+rVV10 the force on an atom of Ga has a numerical ripple as it crosses the real-space grid. That was measured by sliding the whole crystal rigidly, at one k-point, and taken off the force constants, though some of it remains in the structure and in the values in a field. ", "definitions": "Permittivities are relative and at fixed strain, for one domain with classical ions at 0 K, and have no part from moving walls, hopping defects or carriers. a, b and c are the conventional axes of the ideal rutile structure, as this cell deforms them. Where it shears them, values along a, b and c are along the three perpendicular directions that lie nearest to them. A mean is a third of the trace. A numerical range is for every force constant being 0.1 eV/Å² stiffer or softer, and a permittivity is given as over a value where a direction that carries a dipole is too flat to resolve. The permittivity between two fields is the change in electric displacement over the change in field, each applied to the relaxed cell. An axis's soft mode is the lowest transverse vibration that gives at least a tenth of the ions' permittivity along it, or else the one that gives most. Where several give about a tenth, a slight change in the forces can change which that is. A negative frequency is an imaginary one. A polar distortion is one that allows a polarisation which the ions on their ideal sites wouldn't, and may be only a dopant's off-centring. Shifts are from the nearest ideal sites, less the anions' mean shift. Their polarisation has no part from the electrons, and includes that of the atoms that move around a dopant or vacancy, which isn't ferroelectricity. Space groups hold within 0.012 Å, and coordinations are Hoppe's effective ones. A cell's framework is the bonds of the cations on Ti's sites, up to 1.3 times each one's mean length. The cell counts as its phase while it keeps most of the ideal framework's bonds, gains few others, and keeps roughly its shape, so it may be tilted, distorted, or rebuilt around a dopant.", "known_errors": ["Against measurements, where the first method is judged by marks that were set beforehand. In these checks alone, a cell with any polar distortion counts as having a 1/ε of 0, since none of the measured crystals is ferroelectric.", "1/ε of rutile, anatase, SnO₂ and GeO₂ at room temperature, in r²SCAN+rVV10, PBEsol and the LDA: 7 values are off by a mean 27%, 31% and 21%, or with signs −23%, −31% and −19% (mark 20%). That misses.", "1/ε of rutile, titanates and BaZrO₃ under 50 K, in r²SCAN+rVV10, PBEsol and the LDA: 6 values are off by a mean 32%, 49% and 31%, or with signs −27%, −49% and −2.7% (mark 20%). That misses.", "1/ε between undoped oxides or their axes, in r²SCAN+rVV10, PBEsol and the LDA: 20 changes are off by 23%, 24% and 26% of their mean size (mark 50%); the sign is right in 20, 20 and 20 of 20 (mark 80%). That passes. Scored again afterwards, with each polar cell's own permittivity: 20 changes are off by 24%, 26% and 26% of their mean size; the sign is right in 20, 19 and 20 of 20.", "1/ε with doping or alloying, in rutile, perovskites and MgO, where Al in rutile has only a sign, in r²SCAN+rVV10, PBEsol and the LDA: 7 changes are off by 132%, 122% and 136% of their mean size (mark 50%); the sign is right in 8, 5 and 7 of 10 (mark 80%). That misses. Scored again afterwards, with each polar cell's own permittivity: 7 changes are off by 62%, 72% and 63% of their mean size; the sign is right in 8, 6 and 7 of 10.", "SrTiO₃'s permittivity between ±1 MV/cm at room temperature, from a fit that is probably extrapolated, and which of two directions in rutile a field lowers more, in r²SCAN+rVV10, PBEsol and the LDA: 1 value is off by 39%, 54% and 17%, or with signs 39%, 54% and 17% (mark 30%); the sign is right in 1, 1 and 1 of 1 (mark 100%). That misses.", "Undoped oxides' soft modes at room temperature, in r²SCAN+rVV10, PBEsol and the LDA: 11 values are off by a mean 17%, 27% and 15%, or with signs −14%, −27% and −9% (mark 15%). That misses.", "Undoped oxides' lattice constants at room temperature, in r²SCAN+rVV10, PBEsol and the LDA: 12 values are off by a mean 0.2%, 0.3% and 1.2%, or with signs −0.2%, −0.3% and −1.2% (mark 0.5%). That passes.", "Undoped oxides' optical permittivity, which for the first method is PBEsol's on its structure, in r²SCAN+rVV10, PBEsol and the LDA: 7 values are off by a mean 15%, 16% and 15%, or with signs 15%, 16% and 15% (mark 10%). That misses.", "Undoped oxides' gaps, mostly optical ones, in HSE06, the dielectric-dependent hybrid, r²SCAN+rVV10, PBEsol and the LDA: 18 values are off by a mean 8%, 6%, 29%, 42% and 40%, or with signs −2.6%, 3.0%, −29%, −42% and −40% (mark 10%); 11 changes are off by 38%, 20%, 38%, 48% and 43% of their mean size (mark 50%); the sign is right in 10, 11, 10, 9 and 10 of 11 (mark 80%). That passes.", "Undoped rutile TiO₂ is much too soft here. Its permittivity in r²SCAN+rVV10 is about 270 along a and 440 along c, against a measured 90 and 167 at room temperature, and 115 and 251 at 4 K (Samara and Peercy). So it probably turns polar too readily with strain or dopants. In PBEsol even the stress-free crystal distorts, by its vibration at (½, ½, ¼), which the real one doesn't.", "A ferroelectric cell's permittivity is that of one frozen domain. So a dopant or strain that makes it more polar can lower it here, and yet raise it at room temperature, by bringing the Curie point nearer. No such permittivity has a check against measurements.", "A finer k-mesh moved a soft mode's force constant by up to 0.1 eV/Å² in rutile, anatase and SrTiO₃, which is about 3% of a permittivity of 100, and 30% of one of 1,000. Equivalent axes can differ by as much. Four cases were repeated whole on finer meshes, which moved their gaps by under 1%.", "In the first 63 repeats in Quantum ESPRESSO, with other potentials, PBEsol's 1/ε differed by a median 3%. Soft crystals differed more: KTaO₃'s permittivity was about 330 here and 2,500 there, and BaO's 109 and 75.", "A doped cell is one arrangement, and not an average over them. So the arrangement, and the cell's shape, can decide the sign of a change, and of a trend with the share.", "The learned potential slightly favours polar forms. Of the first 135 cells that were searched again from another seed, two ended lower, by 1 and 4 meV per formula unit. "], "doubts": ["Some of these results are doubtful; see the notes after them."], "static_permittivity_along_a_b_c": {"r²SCAN+rVV10": [30.7, 30.7, 43.7], "PBEsol": [34.9, 34.9, 44.8], "LDA": [31.3, 31.3, 43.2]}, "mean_static_permittivity": {"r²SCAN+rVV10": 35.0, "PBEsol": 38.2, "LDA": 35.3}, "principal_static_permittivities": {"r²SCAN+rVV10": [19.3, 42.0, 43.8], "PBEsol": [19.8, 44.9, 50.0], "LDA": [19.6, 42.9, 43.3]}, "optical_permittivity_along_a_b_c": {"PBEsol on the r²SCAN+rVV10 structure": [5.52, 5.52, 6.64], "PBEsol": [5.46, 5.46, 6.58], "LDA": [5.62, 5.62, 6.74]}, "along c (the most polarisable axis in PBEsol)": {"static_permittivity's_numerical_range": {"r²SCAN+rVV10": [43.1, 44.4], "PBEsol": [44.2, 45.5], "LDA": [42.7, 43.8]}, "permittivity_between_fields_of_±1_MV_per_cm": {"r²SCAN+rVV10": 43.6, "PBEsol": 44.7, "LDA": 43.1}, "polarisation_gained_in_each_field_uC_per_cm2": {"r²SCAN+rVV10": [3.77, 3.78], "PBEsol": [3.87, 3.88], "LDA": [3.73, 3.73]}, "energy_stored_in_each_field_J_per_cm3": {"r²SCAN+rVV10": [1.88, 1.88], "PBEsol": [1.93, 1.93], "LDA": [1.85, 1.86]}}, "soft_mode_along_a_b_c_per_cm": {"r²SCAN+rVV10": [88, 88, 150], "PBEsol": [79, 79, 233], "LDA": [83, 83, 240]}, "its_share_of_the_ions'_permittivity": {"r²SCAN+rVV10": [0.11, 0.11, 0.14], "PBEsol": [0.19, 0.19, 0.21], "LDA": [0.16, 0.16, 0.19]}, "the_cell's_lowest_and_highest_optical_vibration_per_cm": {"PBEsol": [79, 811]}, "gap_eV": {"r²SCAN+rVV10": 2.69, "PBEsol": 2.3, "LDA": 2.21, "HSE06": 3.88, "dielectric-dependent hybrid": 3.87}, "dielectric-dependent_hybrid's_share_of_exact_exchange": 0.17, "space_group": {"r²SCAN+rVV10": "Cm, whose arrangement is itself polar", "PBEsol": "Cm, whose arrangement is itself polar", "LDA": "Cm, whose arrangement is itself polar"}, "a_b_c_A": {"r²SCAN+rVV10": [4.865, 4.865, 2.977], "PBEsol": [4.894, 4.894, 2.964], "LDA": [4.812, 4.812, 2.949]}, "angles_deg": {"r²SCAN+rVV10": [89.7, 89.7, 81.5], "PBEsol": [89.7, 89.7, 81.1], "LDA": [89.7, 89.7, 81.9]}, "volume_per_formula_unit_A3": {"r²SCAN+rVV10": 34.85, "PBEsol": 35.07, "LDA": 33.8}, "mean_polar_shift_of_Ti_along_a_b_c_A": {"r²SCAN+rVV10": [0.072, 0.072, 0.051], "PBEsol": [0.072, 0.072, 0.05], "LDA": [0.068, 0.068, 0.051]}, "polarisation_of_the_ions'_shifts_by_formal_charges_uC_per_cm2": {"r²SCAN+rVV10": 23.2, "PBEsol": 23.0, "LDA": 22.7}, "what_explains_them_in_r²SCAN+rVV10": {"by_element": {"Ti": {"mean_bond_A": 1.918, "shortest_bond_A": 1.756, "coordination": 4.8, "largest_shift_A": 0.54, "mean_PBEsol_born_charge_along_a_b_c_e": [4.91, 4.91, 6.52]}, "Ga": {"mean_bond_A": 1.971, "shortest_bond_A": 1.879, "coordination": 4.9, "largest_shift_A": 0.36, "mean_PBEsol_born_charge_along_a_b_c_e": [3.92, 3.92, 3.78]}, "O": {"largest_shift_A": 0.28, "mean_PBEsol_born_charge_along_a_b_c_e": [-2.47, -2.47, -3.15]}, "Cl": {"largest_shift_A": 0.09, "mean_PBEsol_born_charge_along_a_b_c_e": [-1.34, -1.34, -1.27]}}, "framework's_bonds": {"ideal": 48, "lost": 4, "new": 0}, "valence_edge": {"over_the_mean_potential_at_the_oxygen_cores_eV": 122.69, "elements'_shares": {"O": 0.79, "Cl": 0.18}}, "conduction_edge": {"over_the_mean_potential_at_the_oxygen_cores_eV": 125.38}}, "changes": {"from": "rutile TiO₂, stress-free", "1000 over the mean static permittivity": {"r²SCAN+rVV10": 25.5, "PBEsol": 24.1, "LDA": 24.3, "methods_agree_on_the_sign": "yes"}, "the permittivity between fields of ±1 MV/cm along the most polarisable axis": {"r²SCAN+rVV10": -260.4, "PBEsol": -370.3, "LDA": -228.9, "methods_agree_on_the_sign": "yes"}, "the gap, in eV": {"r²SCAN+rVV10": 0.48, "PBEsol": 0.43, "LDA": 0.37, "HSE06": 0.48, "dielectric-dependent hybrid": 0.87, "methods_agree_on_the_sign": "yes"}}, "r²SCAN+rVV10_structure": {"cell_A": [[5.213, 5.214, 0.021], [4.49, -4.49, 0.0], [-4.865, -0.375, -5.965]], "fractional_positions": {"Ti": "0.3808 0.8599 0.7198; 0.1307 0.6175 0.2350; 0.1924 0.2530 0.5060; 0.9360 0.9947 0.9893; 0.8186 0.7525 0.5050; 0.5650 0.5016 0.0032", "Ga": "0.9001 0.3828 0.7656; 0.6672 0.1251 0.2502", "O": "0.3743 0.1827 0.7525; 0.3743 0.5698 0.7525; 0.0676 0.7568 0.5136; 0.4116 0.7431 0.4861; 0.0891 0.3180 0.2502; 0.0891 0.9321 0.2502; 0.1810 0.5085 0.0170; 0.8706 0.0662 0.7487; 0.8706 0.6825 0.7487; 0.9509 0.2584 0.5167; 0.6583 0.4335 0.2533; 0.6797 0.9905 0.9811; 0.6583 0.8198 0.2533; 0.8040 0.4989 0.9978", "Cl": "0.5388 0.2484 0.4968; 0.2913 0.0037 0.0074"}}, "notes_on_the_results": {"doubts": ["In r²SCAN+rVV10, PBEsol and the LDA the cell is polar, so its permittivity may be a frozen ferroelectric's, and far from that at room temperature."]}, "run_times": ["a search with the learned potential PET-MAD, 3 runs (24 atoms): 123 to 187 s each on 16 vCPUs (Intel Xeon).", "a search with the learned potential PET-MAD, 3 runs (24 atoms): 125 to 274 s each on 32 vCPUs (AMD EPYC, Intel Xeon).", "PBEsol relaxation in VASP, 15 runs (24 atoms): 77 to 358 s each on 16 vCPUs (AMD EPYC, Intel Xeon).", "PBEsol forces on displaced atoms in VASP, 11 runs (24 atoms): 664 to 1,330 s each on 16 vCPUs (AMD EPYC, Intel Xeon).", "r²SCAN+rVV10 relaxation in VASP, 3 runs (24 atoms): 620 to 3,112 s each on 16 vCPUs (AMD EPYC, Intel Xeon).", "PBEsol permittivity and Born charges by perturbation theory in VASP, 3 runs (24 atoms): 1,076 to 1,702 s each on 16 vCPUs (AMD EPYC, Intel Xeon).", "r²SCAN+rVV10 forces on displaced atoms in VASP, 10 runs (24 atoms): 786 to 1,873 s each on 16 vCPUs (AMD EPYC).", "r²SCAN+rVV10 forces on a crystal that slides across the grid in VASP, 4 runs (24 atoms): 286 to 1,471 s each on 16 vCPUs (AMD EPYC, Intel Xeon).", "r²SCAN+rVV10 relaxation under constant forces in VASP, 2 runs (24 atoms): 1,680 to 1,684 s each on 16 vCPUs (AMD EPYC).", "r²SCAN+rVV10 levels on a fine mesh in VASP (24 atoms): 709 s on 16 vCPUs (AMD EPYC).", "PBEsol relaxation under constant forces in VASP, 2 runs (24 atoms): 305 to 380 s each on 16 vCPUs (AMD EPYC).", "PBEsol levels on a fine mesh in VASP, 4 runs (24 atoms): 276 to 561 s each on 16 vCPUs (AMD EPYC).", "LDA relaxation in VASP, 3 runs (24 atoms): 108 to 471 s each on 16 vCPUs (AMD EPYC, Intel Xeon).", "LDA forces on displaced atoms in VASP, 5 runs (24 atoms): 141 to 728 s each on 16 vCPUs (AMD EPYC, Intel Xeon).", "LDA permittivity and Born charges by perturbation theory in VASP (24 atoms): 1,071 s on 16 vCPUs (AMD EPYC).", "LDA relaxation under constant forces in VASP, 2 runs (24 atoms): 242 to 310 s each on 16 vCPUs (AMD EPYC).", "LDA levels on a fine mesh in VASP (24 atoms): 271 s on 16 vCPUs (AMD EPYC).", "HSE06 single point in VASP, 3 runs (24 atoms): 660 to 799 s each on 32 vCPUs (AMD EPYC, Intel Xeon).", "dielectric-dependent hybrid single point in VASP (24 atoms): 502 s on 32 vCPUs (Intel Xeon).", "a relaxation with the learned potential PET-MAD (24 atoms): 59 s on 8 vCPUs (AMD EPYC)."]}